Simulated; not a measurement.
{"formula": "YN", "space_group": "Fm-3m", "property": "the gap in a hybrid whose exact exchange follows the crystal's screening at every distance", "method": {"name": "a range-separated dielectric-dependent hybrid, starting from the crystal as relaxed in r²SCAN", "program": "dft", "run_in": "DD-RSH-CAM with spin–orbit coupling", "in_general": "DD-RSH-CAM (Chen et al., 2018, Phys. Rev. Materials 2, 073803) has full exact exchange at short range, and at long range a share 1/ε∞, by r²SCAN. Elements beyond Ni bring spin–orbit coupling, except beside some lanthanides. Zero-point motion is omitted. On 37 semiconductors without O or Cu, at measured cells, its mean error was 0.16 eV, and plain HSE06's 0.22. Many oxides' gaps are 0.5 to 1 eV too wide. The DFT code gives the permittivity, the screening and the levels. Our own scripts fit the range, and find the band edges, taking levels between the k-mesh's points from a like hybrid of shorter range."}, "notes": ["The DFT code calculated the crystal as relaxed in r²SCAN, with no atom moved, and made its orbitals self-consistent in the dielectric-dependent hybrid DD-RSH-CAM. Here its share of exact exchange falls from 100% at short range to 10.5% at long range, and the rest is PBE's. The share is half way down when two electrons are 0.34 Å apart.", "The share at long range is the inverse of the electronic permittivity, which by perturbation theory in r²SCAN is 9.56."], "values": {"band_gap_by_DD-RSH-CAM_in_eV": 1.08, "excess_of_the_least_direct_gap_over_the_band_gap_by_DD-RSH-CAM_in_eV": 0.41, "electronic_permittivity_by_r²SCAN": 9.56, "inverse_range_of_the_screening_in_Å⁻¹": 1.4}, "structure": {"cell": {"a": 4.896}, "sites": [["Y", "4a", 0, 0, 0], ["N", "4b", 0.5, 0.5, 0.5]], "relaxed_in": "r²SCAN", "starting_structure": "a measured one from the Crystallography Open Database"}, "notes_on_the_results": {"notes": ["The inverse range, μ = 1.40 Å⁻¹, is fitted to the screening, as calculated at 112 wavevectors in the random-phase approximation on r²SCAN's bands.", "Band gap in DD-RSH-CAM, with spin–orbit coupling: 1.08 eV, indirect, from Γ to X. The least direct gap is 1.49 eV, at X. Without the coupling the band gap is 1.10 eV."]}, "run_times": {"this_calculation": ["r²SCAN DFPT permittivity and Born charges with their ground state (2 atoms, 9×9×9 k-mesh, 12×12×12 k-mesh for the field's response in a reduced basis): 17 s on 4 vCPUs (AMD EPYC).", "RPA@r²SCAN dielectric matrix at one q-point with its ground state (2 atoms, 16 k-points, 263 empty bands, 150 eV screening cutoff): 2 s on 4 vCPUs (AMD EPYC).", "DD-RSH-CAM single point (2 atoms, 8×8×8 k-mesh): 6 s on 16 vCPUs (Intel Xeon).", "r²SCAN+SOC single point with band energies (2 atoms, 7×7×7 k-mesh, with a search for the band edges over many further k-points): 4 s on 4 vCPUs (AMD EPYC).", "DD-RSH-CAM+SOC single point (2 atoms, 8×8×8 k-mesh): 18 s on 16 vCPUs (Intel Xeon).", "Together these used 7.9 vCPU-minutes."]}}